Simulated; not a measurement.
{"formula": "Zn2Ge2AsP3", "space_group": "C2", "property": "point defect", "of": {"defect": "As vacancy"}, "method": {"name": "r²SCAN supercell at one k-point, searched from several starting structures in PBEsol, corrected for its size, and set against HSE06's band edges", "program": "VASP 6.6.1, with our DFT code for the band edges and the permittivity, and pydefect 0.10.1 for the correction", "known_error": "Seven anion vacancies' levels were 0.6 eV from measured ones on average; formation energies were 0.5 eV off for Schottky and Frenkel pairs, nearly all in halides, and a like calculation of neutral oxygen vacancies was 0.8 eV off."}, "notes": ["Charges from +3 to −1 were calculated, in a supercell of 48 atoms whose images lie 10.2 Å apart. There, at one mean-value k-point, away from Γ, VASP relaxed twelve defect structures with PBEsol, and then, with r²SCAN, the best at each charge that the defect held. A relaxation stops, often at its first step in the second functional, once it is predicted to gain under 4 meV more in the first or 8 meV in the second, and that gain is counted. One that runs out of steps may have up to 50 meV left. The size correction (after Kumagai and Oba) uses a static permittivity of 12.6 to 13.0 by axis.", "The remaining notes are on the crystal's structure and ground state.", "The gap in r²SCAN is typically 20 to 30% too narrow, by our tests."], "caution": "Some of these results are doubtful; see the notes after them.", "structure": {"cell": {"a": 12.142, "b": 5.493, "c": 5.511, "beta": 116.76}, "sites": [["Zn", "4c", 0.1291, 0, 0.8699], ["Ge", "4c", 0.1263, 0.5134, 0.381], ["As", "2a", 0, 0.2564, 0], ["P", "2b", 0, 0.7553, 0.5], ["P", "4c", 0.2501, 0.2594, 0.7441]], "relaxed_in": "r²SCAN", "starting_structure": "a calculated one from the Open Quantum Materials Database"}, "values": {"host_band_gap_eV": 1.8, "stable_charges": [0, -1], "further_charges_may_be_stable": true, "transition_levels": [{"charges": "0/-1", "above_valence_band_eV": 0.65, "below_conduction_band_eV": 1.14}], "formation_energy_with_fermi_level_at_valence_band_top_eV": {"0": 1.74, "-1": 2.4}, "formation_energy_with_fermi_level_in_mid_gap_eV": 1.5, "growth_for_these_energies": {"favours_the_defect": "most", "chemical_potentials_from_elements_at_0_K_eV": {"As": -0.4}, "in_equilibrium_with": ["elemental Ge", "solid ZnGeAs₂ from the Materials Project", "solid ZnGeP₂ from the Materials Project", "solid Zn₃P₂ from the Materials Project"]}, "opposite_growth": {"chemical_potentials_from_elements_at_0_K_eV": {"As": -0.01}, "in_equilibrium_with": ["solid ZnGeP₂ from the Materials Project", "solid GeAs₂ from the Materials Project", "solid ZnP₂ from the Materials Project"], "adds_to_formation_energy_eV": 0.39}, "unpaired_electrons": {"0": 1, "-1": 0}, "capture_of_a_carrier": {"charge_before": 0, "captures": "electron", "zero_phonon_line_eV": 1.14, "relaxation_energy_eV": 0.23, "mean_phonon_energy_meV": 27, "huang_rhys_factor": 8.6, "classical_barrier_to_nonradiative_capture_eV": 0.9, "emission_peak_if_radiative_eV": 0.91, "emission_width_at_300_K_eV": 0.27}}, "ground_state": {"method": "r²SCAN", "program": "our DFT code", "energy_above_hull_meV_per_atom": 4, "magnetic_order": "none"}, "notes_on_the_results": {"notes": ["Aligned by the mean electrostatic potential, HSE06's valence-band top lies 0.26 eV below r²SCAN's, and its conduction-band bottom 0.18 eV above r²SCAN's, whose gap is 1.36 eV with the supercell's settings. Unless it is said below, a deep level stays put while those edges move, so its depth changes by that edge's shift.", "No positive state was found to be stable in the gap (though the crossing (+1/0) lies only 0.26 eV inside the valence band).", "At a charge of 0, with one unpaired electron and 44% of the atoms' spin on two Ge, its 2 nearest Ge (at first 2.42 Å away) move about 0.3 Å inwards, and its 2 nearest Zn (at first 2.44 Å away) move about 0.2 Å outwards. At a charge of −1, its 2 nearest Ge (at first 2.42 Å away) move about 0.4 Å inwards, and its 2 nearest Zn (at first 2.44 Å away) move about 0.15 Å outwards.", "These energies put the crystal 4 meV per atom above its competing phases of other formulas, which is within the functional's error, so it is taken as level with them, which narrows the chemical potentials' range or fixes them.", "At a charge of 0 the defect can capture an electron from the conduction-band bottom, which frees 1.14 eV. The atoms then move, by 2.5 amu^½ Å in mass-weighted distance, and give 0.23 eV to phonons, so the emission peaks at 0.91 eV. Of that relaxation, 0.03 eV is the correction for the cell's size, mostly for the ions' polarisation beyond it. The motion and its forces are only those within the cell. By the forces that set off that motion, the phonons' mean energy is 27 meV, and so the Huang–Rhys factor is 8.6. That makes the band 0.18 eV wide at half its height in the cold, and 0.27 eV at 300 K. The two states' parabolas cross 0.90 eV up, which is the classical barrier to capture without light. Any error in HSE06's gap passes into these energies. Stiff modes rule the phonons' mean energy, so the Huang–Rhys factor is a lower bound. In our tests in GaN, this method's emission peaks were 0.15 to 0.9 eV too low.", "With the Fermi level at the valence-band top, P on As's site and a distant vacancy of P together cost 0.6 eV less, so there this vacancy may turn into such a pair. The charge +1 would be stable if its energy weren't taken to move with the valence-band top from r²SCAN to HSE06. In our runs HSE06 gave about two thirds of such defects a positive charge, so any level near that band may be wrong, and +1 may be stable.", "These numbers aren't settled, and are only for information. With the Fermi level at the valence-band top, the formation energy came out at 2.00 eV at a charge of +1."]}, "run_times": {"this_property": ["Our DFT code, r²SCAN single point (8 atoms, 60 k-points): 5 s on 4 vCPUs (AMD EPYC 9R45).", "Our DFT code, HSE06 single point with band energies (8 atoms, 5×5×5 k-mesh, bands at 4 k-points): 97 s on 16 vCPUs (AMD EPYC).", "Our DFT code, r²SCAN single point with band energies (8 atoms, 128 k-points, bands at 4 k-points): 7 s on 4 vCPUs (AMD EPYC 9R45).", "Our DFT code, r²SCAN DFPT Γ-point phonons, permittivity and Born charges with their ground state (8 atoms, 96 k-points, 384-point k-mesh for the density and further k-points of its own for the field's response): 97 s on 16 vCPUs (AMD EPYC).", "pydefect, finite-size charge corrections, 13 runs: 2 to 3 s each on 4 vCPUs (AMD EPYC), summing to 34 s.", "Its runs, timed or not, include those on the perfect crystal, and any on an element, but not those behind its hull of competing phases."]}}